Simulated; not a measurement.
{"formula": "BaAg6Se4", "space_group": "I4/mmm", "property": "optical response and colour of a metal", "method": {"name": "r²SCAN", "program": "dft", "known_error": "In our tests on 21 metals, its reflectance near 633 nm missed the measured one by 4 percentage points in the median, but by 19 to 28 in copper, TiN and AuAl₂, and in an earlier test by 38 in VN."}, "notes": ["The spectrum is that of independent particles, without local fields or spin–orbit coupling. The free electrons' damping isn't calculated, but taken as 0.1 eV. The transitions between bands are smeared by 0.1 eV, and their lifetimes, which would smooth peaks and dips, are left out.", "A reflectance is a flat surface's at normal incidence, and the colour is that of its mirror reflection in daylight. They and ε are means over polarisations. The film is free-standing and has that mean ε, and the sunlight is AM1.5G. The sphere is far smaller than the wavelength, and a value for a range is a mean over photon energy.", "r²SCAN puts the filled d bands of Ag too high, so any transitions from them begin too low, in a true metal by some tenths of an eV.", "The remaining notes are on the crystal's structure and ground state.", "r²SCAN puts Cu's and Ag's filled d levels too high, so such a compound's gap is typically 0.6 to 1.1 eV too narrow, and can close."], "caution": "Some of these results are doubtful; see the notes after them.", "structure": {"cell": {"a": 4.25, "c": 28.336}, "sites": [["Ag", "4d", 0, 0.5, 0.25], ["Ag", "8g", 0, 0.5, 0.124], ["Ba", "2a", 0, 0, 0], ["Se", "4e", 0, 0, 0.1874], ["Se", "4e", 0, 0, 0.4385]], "relaxed_in": "r²SCAN", "starting_structure": "a calculated one from the Alexandria database"}, "values": {"unscreened_plasma_energy_of_free_electrons_eV": null, "polarisation_of_plasmon_and_onset": "none, as they are those of the mean ε", "lowest_plasmon_eV": null, "interband_onset_eV": null, "reflectance_percent": {"450 nm": 29, "550 nm": 31, "633 nm": 32, "650 nm": 32}, "permittivity_at_633_nm": {"ε1": 10, "ε2": 6.7}, "interband_ε2": {"0.5 eV": 3.8, "0.75 eV": 3.8, "1 eV": 4.0, "1.25 eV": 4.7, "1.5 eV": 3.2, "2 eV": 7.0, "3 eV": 5.7, "5 eV": 7.5}, "colour_CIELAB": {"L*": 63, "a*": -1, "b*": 3, "C*": 3}, "sunlight_absorbed_by_an_opaque_piece_percent": 70, "daylight_through_a_10_nm_film_percent": 48, "width_of_hyperbolic_range_eV": 0.0, "absorption_of_a_small_sphere_in_water_um2_per_um3": {"400 to 700 nm": 9.5, "700 to 1350 nm": 3.1}, "mean_interband_ε2_from_800_to_2500_nm": 4.0}, "ground_state": {"method": "r²SCAN", "program": "dft", "energy_above_hull_meV_per_atom": 42, "magnetic_order": "none"}, "notes_on_the_results": {"notes": ["In this method it is a semimetal, whose few free carriers depend on how the Fermi level is smeared. Their plasma energy comes out about 0.2 eV (0.3 across c and 0.2 along c), which is too rough to count as a value, and the plasmon gets none either.", "Up to 8 eV, the mean ε₂ of the transitions between bands has local peaks of 5.0 at 1.2 eV, 7.2 at 2.2 eV and 8.4 at 5.5 eV. It is already over 1 at 0.3 eV, the lowest energy that is looked at, so no onset is given.", "At 633 nm, by axis, ε is 9.0 + 3.7i across c and 13 + 13i along c. Depending on the polarisation, it reflects 27% across c and 42% along c, a contrast of 14 points by the unrounded values.", "The absorption of a small sphere of it in water has no strong, clear peak between 0.5 and 5 eV, but rises to 38 μm² per μm³ by 5 eV. The sphere's plasmon needs ε₁ near −3.5 and a small ε₂.", "From 6.45 eV to 7.08 eV, ε₁ is negative for one polarisation and positive for another. But to count as hyperbolic it has to be larger in size than ε₂ in both, and no such range is 0.05 eV wide. Within that stretch it comes nearest at 6.68 eV, where ε is −0.98 + 7.2i across c and 1.0 + 5.4i along c."]}, "run_times": {"this_property": ["r²SCAN single point with independent-particle optics (11 atoms, 256 k-points, 77 empty bands): 41 min on 4 vCPUs (AMD EPYC)."]}}